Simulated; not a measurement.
{"formula": "(NH4)2NaAlF6", "space_group": "Fm-3m", "property": "orbital make-up of the electronic states", "method": {"name": "r²SCAN, with Löwdin's projections of the states", "program": "our DFT code", "known_error": "In our tests on 61 crystals, our DFT code and VASP agreed within 0.05 eV on a centre and 1 point on a share nine times in ten, but another choice of orbitals often changes a share by 10 to 60% of itself, and typically moves a centre by 0.1 eV, or by 0.3 for an early metal's d and 0.7 for a metal's p."}, "notes": ["Our DFT code projects the states on free atoms' orbitals, made orthogonal by Löwdin's method, and our own script averages over energy, so counts and shares are approximate.", "A shell's centre is the mean energy of the middle 80% of its filled states, over all its element's atoms, and its marks are the means around their 10% and 90% points. Its count includes its share of the bonds, so a formally empty shell has one too.", "What a shell has below the lowest energy that is counted, as in the 2s bands of N, O and F, is left out, so its count can be short.", "Energies are from the valence-band top, and states are counted down to −12 eV. A shell may have gaps between its marks, so its centre is a mean and needn't be a level. Weight in a distant band can pull a mark far out, and the centre too.", "The shares of the highest filled and the lowest empty state are means over any states that are degenerate with them. Those within 0.3 eV can differ, since a flatter band nearby can outweigh that state.", "The remaining notes are on the crystal's structure and ground state.", "The gap in r²SCAN is typically 20 to 30% too narrow, by our tests."], "caution": "Some of these results are doubtful; see the notes after them.", "values": {"filled_shells": {"Al 3p": {"electrons_per_atom": 0.5, "centre_eV": -2.55, "lower_mark_eV": -3.8, "upper_mark_eV": -1.6}, "N 2p": {"electrons_per_atom": 4.2, "centre_eV": -5.58, "lower_mark_eV": -5.8, "upper_mark_eV": -3.9}, "H 1s": {"electrons_per_atom": 0.4, "centre_eV": -5.6, "lower_mark_eV": -5.8, "upper_mark_eV": -5.3}, "F 2p": {"electrons_per_atom": 5.7, "centre_eV": -1.2, "lower_mark_eV": -3.0, "upper_mark_eV": -0.2}}, "shares_within_0.3_eV_of_the_valence_band_top_percent": {"F 2p": 99}, "shares_within_0.3_eV_of_the_conduction_band_bottom_percent": {"H 1s": 22, "F 2p": 1, "Al 3p": 1, "the rest": 76}, "shares_of_the_highest_filled_state_percent": {"F 2p": 100}, "shares_of_the_lowest_empty_state_percent": {"H 1s": 22, "the rest": 78}}, "structure": {"cell": {"a": 8.364}, "sites": [["Na", "4a", 0, 0, 0], ["Al", "4b", 0.5, 0.5, 0.5], ["N", "8c", 0.25, 0.25, 0.25], ["H", "32f", 0.3204, 0.3204, 0.3204], ["F", "24e", 0.2832, 0, 0]], "relaxed_in": "r²SCAN", "starting_structure": "a measured one from the Crystallography Open Database"}, "ground_state": {"method": "r²SCAN", "program": "our DFT code", "energy_above_hull_meV_per_atom": 0, "magnetic_order": "none"}, "notes_on_the_results": {"notes": ["The rest of the states lies in shells that aren't named, such as most elements' outer s, or in no orbital, as between the atoms. At the conduction-band bottom it is so large that the named shells are a poor description. Most metals' empty p shells aren't projected on, so their neighbours' counts and shares take in part of that weight."]}, "run_times": {"this_property": ["Our DFT code, r²SCAN single point with density of states (18 atoms, 5×5×5 k-mesh, 12×12×12 k-mesh for the density of states): 6 s on 16 vCPUs (AMD EPYC)."]}}